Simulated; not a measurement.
{"formula": "Ba3MnThS6", "space_group": "R-3c", "property": "relaxed structure and formation energy", "method": {"name": "r²SCAN+rVV10", "program": "our DFT code"}, "notes": ["A learned potential took the relaxation's first steps, and DFT finished it. No distortion of lower symmetry was looked for, except any that an order of spins or orbitals brings, so the crystal may be unstable against one.", "The values with spin–orbit coupling rest on a further run, with no atom moved and the spins started along c. All the others leave it out. In our tests on ThN and ThTe, the coupling raised the formation energy by 0.01 eV per atom in our DFT code, but by 0.06 and 0.03 in VASP.", "The hull is built from a list of measured and predicted phases of these elements, in the same method. Most of those were relaxed by a learned potential and then loosely by DFT, which in a few left the potential's cell as it was.", "In our tests the cohesive energies of 22 transition metals missed by 0.4 eV per atom on average, and a compound carries its elements' errors in proportion.", "In our tests the cohesive energies of Th to Cm missed by up to 1 eV per atom.", "Our list of phases has no other structure of this formula, so none was compared.", "Thorium has no stable isotope, so this crystal is radioactive.", "Its gap is called direct or indirect in the zone of the magnetic cell, which is twice as large as the crystal's primitive cell and folds its bands.", "Without a U, the gap in r²SCAN+rVV10 of a compound with moments on an open d shell can be several times too narrow.", "r²SCAN+rVV10 can choose the wrong magnetic order, or give one to a crystal that really has none."], "caution": "Some of these results are doubtful; see the notes after them.", "structure": {"cell": {"a": 12.086, "c": 13.842}, "sites": [["Ba", "18e", 0.3796, 0, 0.25], ["Mn", "6b", 0, 0, 0], ["Th", "6a", 0, 0, 0.25], ["S", "36f", 0.0258, 0.1826, 0.3847]], "relaxed_in": "r²SCAN+rVV10", "before_relaxation": {"source": "a guess, made by putting other elements into another crystal's structure, and relaxing or resizing it with learned potentials", "space_group": "R-3c", "cell": {"a": 12.232, "c": 13.845}, "sites": [["Ba", "18e", 0.3783, 0, 0.25], ["Mn", "6b", 0, 0, 0], ["Th", "6a", 0, 0, 0.25], ["S", "36f", 0.0248, 0.1807, 0.3855]]}}, "values": {"formation_energy_eV_per_atom": -2.219, "energy_above_hull_meV_per_atom": 1, "cohesive_energy_eV_per_atom": 5.4, "band_gap_eV": 1.8, "gap_is_direct": true, "least_direct_gap_eV": 1.8, "density_g_per_cm3": 5.07, "volume_Å3_per_atom": 26.53, "magnetic_order": "antiferromagnetic", "kind_of_order_is_decided_in_this_method": true, "net_moment_μB_per_formula_unit": 0.0, "formation_energy_with_spin_orbit_eV_per_atom": -2.219, "band_gap_with_spin_orbit_eV": 1.79, "dimensions_of_bonding": 3, "is_polar": false, "nearest_neighbours_Å": {"Mn–S": 2.61, "Th–S": 2.79, "Ba–S": 3.16}, "neighbours": {"Ba": "8 S at 3.16 to 3.31 Å", "Mn": "6 S at 2.61 Å [MnS₆ octahedron, angles 87 to 93°]", "Th": "6 S at 2.79 Å [ThS₆ trigonal prism]", "S": "1 Mn at 2.61 Å, 1 Th at 2.79 Å and 4 Ba at 3.16 to 3.31 Å"}, "shortest_distances_of_other_pairs_Å": {"Mn–Th": 3.46, "Ba–Mn": 3.95}, "lowest_mixture_of_other_formulas": [{"formula": "Ba2MnS3", "space_group": "Pnma", "share_of_atoms": 0.545, "formation_energy_eV_per_atom": -2.046, "structure_is_from": "the Materials Project"}, {"formula": "BaTh2S5", "space_group": "P2_1/c", "share_of_atoms": 0.364, "formation_energy_eV_per_atom": -2.423, "structure_is_from": "the Materials Project"}, {"formula": "BaS", "space_group": "Fm-3m", "share_of_atoms": 0.091, "formation_energy_eV_per_atom": -2.448, "structure_is_from": "the Materials Project"}], "energy_above_that_mixture_meV_per_atom": 1}, "notes_on_the_results": {"notes": ["Through its 8 S, Ba shares faces with 4 Ba and 2 Mn, edges with 4 Ba and 3 Th, and corners with 4 Ba, 2 Mn and 2 Th. Through its 6 S, Mn shares faces with 6 Ba and 2 Th, and corners with 6 Ba. Through its 6 S, Th shares faces with 2 Mn, edges with 9 Ba, and corners with 6 Ba.", "The formation energy is relative to bcc Ba, antiferromagnetic δ-Mn (lower in r²SCAN+rVV10 than its usual form), fcc Th and orthorhombic S₈.", "The relaxed crystal is itself among the listed phases, one built by analogy with a form of Ba₃MnUS₆.", "In rougher runs, whose k-points may differ, another magnetic order lies only 1.3 meV per Mn above the one that is given, and has a gap in r²SCAN+rVV10 that is about 0.3 eV narrower."], "on_the_method": {"known_error": "On compounds with a large volume per atom in our tests, it missed measured formation enthalpies by 0.06 eV per atom and volumes by 1.7% on average. Its competing phases and elements may have used any of our builds. Put on one zero, their energies agreed within 0.13 meV per atom in nine of ten, but about one magnetic run in fifty ended in another state."}}, "run_times": {"relaxation_and_ground_state": ["The learned potential PET-OMat, first guess at the structure, which DFT may not use (22 atoms): 9 s on 4 vCPUs (Intel Xeon).", "Our DFT code, r²SCAN+rVV10 single point, 8 runs (spin-polarised): from 7 s (22 atoms, 3×3×3 k-mesh, light settings) to 53 s (44 atoms, 40 k-points) on 16 vCPUs (Intel Xeon), summing to 3.1 min.", "Our DFT code, r²SCAN+rVV10 single point (22 atoms, 16 k-points, spin-polarised, light settings): 35 s on 4 vCPUs (Intel Xeon).", "Our DFT code, r²SCAN+rVV10 relaxation (22 atoms, 3×3×3 k-mesh, spin-polarised, 4 steps): 23 s on 16 vCPUs (Intel Xeon).", "Our DFT code, r²SCAN+rVV10 single point with band energies, 3 runs (44 atoms, spin-polarised): from 40 s (6 k-points, bands at 13 k-points) to 2.8 min (40 k-points, bands at 62 k-points) on 16 vCPUs (Intel Xeon), summing to 4.8 min.", "Our DFT code, r²SCAN+rVV10+SOC single point with band energies (44 atoms, 6 k-points, bands at 13 k-points): 2.6 min on 16 vCPUs (Intel Xeon).", "Together these used 3.0 vCPU-hours."]}}